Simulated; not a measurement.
{"fragment": "Al", "formula": "Al", "covered_by": "O*, 10 in the cell, or 10.7 a nm²", "face": "NiAl(110)", "about": "Part of a network of reactions for the thermal atomic layer deposition of NiAl on itself. The slab was cut from the crystal at rev-vdW-DF2's lattice (a = 2.881 Å), and is 6.2 Å thick, with its lowest 50% of atoms held and Al and Ni outermost. In rev-vdW-DF2 it had the lowest surface energy of 8 endings of 5 low-index faces that aren't polar, each in its smallest cell, at chemical potentials midway between those of the film's equilibria with its two neighbouring solids. In rev-vdW-DF2's tests of this slab with Cl, CO and an adatom, a finer k-mesh than the energies' moved an energy of adsorption by up to 0.02 eV (1.2%), a wider cell (where the site was the same) by 0.01 eV (1.1%), and more held layers by 0.04 eV (2.9%), where the percentages are of those energies' mean size.", "method": "Plane-wave PAW DFT in our DFT code. rev-vdW-DF2 made the structures and vibrations, from starts that learned potentials proposed, and r²SCAN+rVV10, optB88-vdW and RPBE are single points on those structures. optB88-vdW is close kin to rev-vdW-DF2, so their agreement shows little. RPBE has no dispersion, so it binds large fragments too weakly, to the slab and to each other. A star marks what is adsorbed. Energies are electronic, with no zero-point energy unless they say so. PET-MAD ran with D3 dispersion. The slab is Al32Ni32, with its lowest 32 atoms held, in a cell of 0.94 nm² by 20 Å, with a dipole correction. Its k-mesh is 2×2 shifted for structures and 3×3 for energies, which are extrapolated from a Gaussian smearing of 0.2 eV. Each energy had a search for lower electronic states. rev-vdW-DF2's also tested for a magnet, and the other methods have spin only where it found one. In a bond or a structure the slab's atoms are marked (s) and the layer's (l), and z is from the slab's highest atom under the layer alone. Atoms count as bonded within 1.22 times the sum of their covalent radii plus 0.1 Å, and hollows of different stacking aren't told apart. Wavenumbers are with the slab held still, so by the reduced mass the stretch of a bond to one of its atoms is too low, by up to about half where that atom is much the lighter. The layer is held still too, so the stretch of a heavy atom's bond to one of its light atoms can be several times too low. The layer's copies are spectators, and whatever the equation names is added to them. Every structure has that same count, which stay whole on the slab but are arranged anew, and its energy is taken against the layer alone, as its own search arranged it, which needn't be the lowest way. What is added can squeeze the spectators into the rest of a small cell, which can cost more than on a wide face at this coverage. Only a metal atom that is added, bare or in a complex, may bond to spectators, and not if one of its ligands is their like. Any other bond to one counts as another species, and so as another step. Whether such a layer would form, or last at a process's temperature, isn't tested here.", "the_layer_alone_in_rev-vdW-DF2": {"copies_by_their_bonds": {"O to 2 Al and 1 Ni": 8, "O to 2 Al": 2}, "it_rebuilds_the_face": "It moves atoms of the slab by up to about 1.0 Å."}, "known_errors": ["Against 9 binding energies of H, O and small molecules on Ru, Rh and Ir, derived from measurements, the mean absolute error was 0.33 eV (29% of the mean size) in rev-vdW-DF2, 0.49 (43%) in r²SCAN+rVV10, 0.33 (29%) in optB88-vdW and 0.29 (25%) in RPBE. In rev-vdW-DF2, all of them were too strong. RPBE's error is mostly that of NH₃ and two alkanes, which it binds too weakly or not at all. In rev-vdW-DF2, 7 differences between them of over 0.2 eV (0.61 on average) were 25% off, and 100% had the right sign. So rev-vdW-DF2 missed our pass mark (0.2 eV and 25%, with differences under 50% off and 85% right in sign). Trends between faces are barely tested. No measured case had a halogen, a precursor or a large ligand, or was on Mo or a compound.", "That check is of clean faces. Among spectators only two values were checked, water's binding among O on Ru and CO's barrier to burning among O on Rh (with 0.44 of a layer, against the measured 0.5), and the mean absolute error was 0.18 eV (20% of the mean size) in rev-vdW-DF2, 0.33 (37%) in r²SCAN+rVV10, 0.18 (21%) in optB88-vdW and 0.27 (30%) in RPBE. These are too few for a pass.", "A lower arrangement may exist. A fragment that is no step's reactant has seldom had such a start.", "Of 161 random states and tops on covered faces, a search twice as long from another seed found one lower by over 0.1 eV for 29 (18%), by 1.12 eV at most, and only a higher one for 25. It found one for 1 of the 2 that had none.", "In 14 random cases with no spin in the narrower cells, VASP's r²SCAN+rVV10 gave the saddles' heights over their two ends within 0.008 eV of this program's on average (1.0% of their mean size), and 0.04 eV at worst."], "search": "The learned potential PET-MAD relaxed 72 starts, and then 32 changes to the lowest. Some were set aside, as one of the slab's atoms left its site (2 starts). Another learned potential relaxed the lowest again. DFT relaxed 2 of the proposed structures.", "reaction": "Al(solid) → Al*", "its_energy_eV": {"covered": {"rev-vdW-DF2": -1.28, "r²SCAN+rVV10": -1.37, "optB88-vdW": -1.1, "RPBE": -0.93, "range": "0.44 eV, 38% of their mean size (0.27 eV without RPBE)", "signs": "agree"}, "clean": {"rev-vdW-DF2": 0.18, "r²SCAN+rVV10": 0.28, "optB88-vdW": 0.12, "RPBE": 0.33}}, "rise_from_the_clean_face_eV": {"rev-vdW-DF2": -1.46, "r²SCAN+rVV10": -1.65, "optB88-vdW": -1.22, "RPBE": -1.26, "range": "0.43 eV, 31% of their mean size (0.43 eV without RPBE)", "signs": "agree"}, "in_rev-vdW-DF2": {"bonded": "Al to 2 Al and 2 Ni; Al to a spectator's O (×4)", "bonded_on_the_clean_face": "Al to 2 Al and 2 Ni", "bonds_to_the_slab_Å": {"Al1–Ni(s)": [2.44, 2.44], "Al1–Al(s)": [2.7, 2.7]}, "bader_charge_e": 2.44, "work_function_eV": {"the_layer_alone": 5.43, "with_it": 4.71}, "wavenumbers_cm-1": "310 417 462", "to_the_nearest_spectators_Å": ["Al1–O(l) 1.87", "Al1–O(l) 1.87", "Al1–O(l) 1.87", "Al1–O(l) 1.87"], "structure_Å": "Al1 0.00 0.00 0.67; Al(s) -1.97 1.39 -0.55; Al(s) 1.97 -1.39 -0.55; Ni(s) 0.83 1.17 -1.31; Ni(s) -0.83 -1.17 -1.31; O(l) -0.40 1.81 0.40; O(l) 1.84 0.23 0.40; O(l) -1.84 -0.23 0.40; O(l) 0.40 -1.81 0.40"}, "run_times": ["a search for a fragment's layers with the learned potential PET-MAD (80 atoms): 1,300 s on 16 vCPUs (AMD EPYC).", "anneals by molecular dynamics, and relaxations with a learned potential, and not DFT (74 atoms): 142 s on one shared H100.", "relaxations with a learned potential, and not DFT, 2 runs (74 to 75 atoms): 1 to 2 s each on one shared H100.", "rev-vdW-DF2 relaxation of a slab in our DFT code, 7 runs (74 to 75 atoms): 39 to 216 s each on 16 vCPUs (AMD EPYC, Intel Xeon).", "rev-vdW-DF2 single point on a slab in our DFT code, with a search for lower electronic states, 4 runs (74 to 75 atoms): 15 to 218 s each on 16 vCPUs (AMD EPYC, Intel Xeon).", "a search for a fragment's poses with the learned potential PET-MAD (65 atoms): 40 s on 16 vCPUs (AMD EPYC).", "a search for a fragment's poses among spectators with the learned potential PET-MAD (75 atoms): 212 s on 16 vCPUs (Intel Xeon).", "r²SCAN+rVV10 single point on a slab in our DFT code, with a search for lower electronic states, 2 runs (74 to 75 atoms): 109 to 254 s each on 16 vCPUs (Intel Xeon).", "optB88-vdW single point on a slab in our DFT code, with a search for lower electronic states, 2 runs (74 to 75 atoms): 32 to 42 s each on 16 vCPUs (AMD EPYC).", "RPBE single point on a slab in our DFT code, with a search for lower electronic states, 2 runs (74 to 75 atoms): 17 to 27 s each on 16 vCPUs (AMD EPYC).", "rev-vdW-DF2 force constants of an adsorbate by finite differences in our DFT code (75 atoms): 134 s on 16 vCPUs (Intel Xeon)."]}